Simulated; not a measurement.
{"formula": "TlErTe2", "space_group": "R-3m", "property": "lattice thermal conductivity", "of": {"temperature_K": 300}, "method": {"name": "the phonons' Boltzmann equation with three-phonon, four-phonon and isotope scattering, and wave-like tunnelling between branches, on forces from r²SCAN+rVV10", "program": "Our DFT code, phono3py 4.13 and FourPhonon 1.3, with our own scripts for the force constants", "known_error": "In our test of r²SCAN near 300 K on 44 crystals that are bonded in three dimensions, it lay typically 13% above single crystals' measured values and 50% above polycrystals', and one in ten was off by a factor of 2."}, "notes": ["The crystal is taken as perfectly ordered, and any mixing of its elements on one kind of site, as in a solid solution, would usually lower the conductivity, and greatly if their masses differ widely.", "The conductivity is a mean over directions, for the perfect lattice as it is at 0 K, whether or not that survives to this temperature.", "The force constants were fitted to the forces in 108 randomly displaced supercells, with Born charges found by perturbation theory in our DFT code with r²SCAN.", "The strongest bonds set the cubic forces' share, which says little of a loosely held atom.", "The carriers' medians are weighted by the heat that each mode carries, and that of the free path needn't be the product of the other two. These medians follow whichever modes still carry the heat, so more scattering can raise them.", "Branches are counted from the lowest at each wavevector.", "The phonons' mesh has 3,969 wavevectors, and a listed mode's share of the heat is that of all its equivalent wavevectors together. The modes nearest Γ also stand for the longer waves that the mesh misses, so their shares, and those of the lowest frequencies, depend on the mesh. The four-phonon rates are sampled at random, so the lifetime and share of a mode that is scattered mostly that way can be far off.", "Tunnelling between branches is in the conductivity, and is left out of the shares of the heat and of the medians.", "The 4f levels of Er, which scatter phonons and hold heat in a real crystal, are left out.", "Wavevectors q are in the reciprocal axes of the conventional cell.", "The vibrations are calculated without spin–orbit coupling, which can shift them with such heavy atoms.", "Our tests of these vibrations against measurement had no crystal with a partly filled 4f shell in the core.", "The remaining notes are on the crystal's structure and ground state.", "Er is calculated as trivalent, with its 4f electrons held in the core, so their moment and levels are left out. Its PAW file is pslibrary's, regenerated with an added f projector that was set by agreement with VASP.", "Without spin–orbit coupling, a narrow gap in r²SCAN+rVV10 of a compound of Sb, Te, Hg or Tl can be too wide as well as too narrow.", "With spin–orbit coupling a gap in r²SCAN+rVV10 is usually too narrow, so it needn't be nearer the real one than the gap without.", "The ground state's values with spin–orbit coupling are our DFT code's without it, plus the changes that VASP finds in r²SCAN, since our DFT code can't add it with our PAW files that hold 4f electrons in the core."], "caution": "The crystal's structure or ground state is in some doubt; see the notes after the results.", "structure": {"cell": {"a": 4.369, "c": 24.278}, "sites": [["Tl", "3a", 0, 0, 0], ["Er", "3b", 0, 0, 0.5], ["Te", "6c", 0, 0, 0.2377]], "relaxed_in": "r²SCAN+rVV10", "starting_structure": "a calculated one from the Materials Project"}, "values": {"conductivity_W_per_m_K": 1.3, "conductivity_by_axis_W_per_m_K": {"a": 1.4, "b": 1.4, "c": 1.2}, "isotopically_pure_conductivity_W_per_m_K": 1.3, "conductivity_in_100_nm_grains_W_per_m_K": 1.0, "conductivity_by_axis_within_one_100_nm_grain_W_per_m_K": {"a": 1.1, "b": 1.1, "c": 0.79}, "frequency_below_which_heat_is_carried_in_100_nm_grains_cm-1": {"50%": 33, "90%": 114}, "percent_of_heat_by_the_lowest_three_branches_in_100_nm_grains": 66, "lattice_thermal_diffusivity_mm2_per_s": 1.1, "isochoric_heat_capacity_MJ_per_m3_K": 1.22, "heat_carriers": {"median_free_path_nm": 16, "median_speed_km_per_s": 1.4, "median_lifetime_ps": 11, "percent_of_heat_capacity_that_carries_half_the_heat": 2.1}, "frequency_below_which_heat_is_carried_cm-1": {"50%": 29, "90%": 104}, "percent_of_heat_by_frequency_cm-1": {"0 to 20": 32, "20 to 40": 41, "40 to 60": 9, "60 to 80": 7, "80 to 100": 1, "100 to 120": 4, "120 to 140": 6, "over 140": 1}, "percent_of_heat_by_branch": {"1": 33, "2": 25, "3": 17, "4": 4, "5": 6, "6": 4, "7 to 12": 12}, "modes_that_carry_the_most_heat": [{"branch": 3, "at": "q = (1/21, 0, 0)", "equivalent_wavevectors": 6, "frequency_cm-1": 12, "speed_km_per_s": 3.1, "lifetime_ps": 58, "percent_of_heat": 3.7}, {"branch": 1, "at": "q = (0, 1/21, 1/3)", "equivalent_wavevectors": 6, "frequency_cm-1": 9, "speed_km_per_s": 1.6, "lifetime_ps": 200, "percent_of_heat": 3.1}, {"branch": 2, "at": "q = (1/21, 0, 1/3)", "equivalent_wavevectors": 6, "frequency_cm-1": 10, "speed_km_per_s": 1.8, "lifetime_ps": 160, "percent_of_heat": 3.1}, {"branch": 3, "at": "q = (0, 0, 1/3)", "equivalent_wavevectors": 2, "frequency_cm-1": 13, "speed_km_per_s": 2.8, "lifetime_ps": 110, "percent_of_heat": 2.3}, {"branch": 2, "at": "q = (1/21, 0, 0)", "equivalent_wavevectors": 6, "frequency_cm-1": 7, "speed_km_per_s": 2.0, "lifetime_ps": 86, "percent_of_heat": 2.2}, {"branch": 1, "at": "q = (1/21, 0, 1/3)", "equivalent_wavevectors": 6, "frequency_cm-1": 9, "speed_km_per_s": 1.4, "lifetime_ps": 140, "percent_of_heat": 1.6}, {"branch": 2, "at": "q = (1/21, 1/21, 1/3)", "equivalent_wavevectors": 12, "frequency_cm-1": 14, "speed_km_per_s": 2.0, "lifetime_ps": 39, "percent_of_heat": 1.5}, {"branch": 1, "at": "q = (1/21, 0, 0)", "equivalent_wavevectors": 6, "frequency_cm-1": 7, "speed_km_per_s": 2.0, "lifetime_ps": 49, "percent_of_heat": 1.3}], "heat_capacity_weighted_anharmonic_linewidth_percent_of_frequency": 3.1, "cubic_forces_at_classical_thermal_displacements_percent_of_harmonic": 22, "four_phonon_percent_of_heat_carrying_phonons_scattering": 18, "tunnelling_percent_of_conductivity": 6}, "ground_state": {"method": "r²SCAN+rVV10", "program": "our DFT code", "energy_above_hull_meV_per_atom": 0, "magnetic_order_without_4f_moments": "none"}, "notes_on_the_results": {"notes": ["The conductivity would be 24% higher without four-phonon scattering, and 1% lower in the relaxation-time approximation.", "Our own correction for the longest sound waves, which phono3py's mesh samples poorly, gives 8% of the conductivity.", "The grains' walls are taken to scatter every phonon. The conductivity in grains includes 0.08 W/(m K) of tunnelling, which was calculated again with the walls' scattering added to the modes' widths. The values by axis within one grain include tunnelling.", "Tunnelling isn't calculated again for the mean values without four-phonon scattering and with one isotope of each element, but is held at 0.08 W/(m K).", "By the fitted force constants, the lowest optical mode at Γ is 44 cm⁻¹, moving the atoms mostly perpendicular to c, with 67% of its kinetic energy on Tl, 18% on Er and 15% on Te; and the lowest mode of the waves that double the cell, at q = (0, 1/2, 1), is 31 cm⁻¹, with 74% of its kinetic energy on Tl, 16% on Te and 10% on Er. Under 40 cm⁻¹ the fit can be off by tens of cm⁻¹, and can hide a weak instability. A mode can be low because its atoms are heavy, so these shares needn't show which atom is held most loosely.", "A separate calculation of its harmonic spectrum, by frozen waves, found no imaginary mode at its own wavevectors.", "The remaining notes are on the crystal's structure and ground state.", "The ground state's band edges weren't searched for again with spin–orbit coupling, so its gap with that may be too wide."]}, "run_times": {"this_property": ["Drawing of randomly displaced supercells: 1 s on 4 vCPUs (AMD EPYC).", "Our DFT code, r²SCAN+rVV10 single point, 58 runs: from 6 s (24 atoms, 12 k-points) to 24 s (32 atoms, 18 k-points) on 16 vCPUs (AMD EPYC), summing to 14 min.", "Our DFT code, r²SCAN+rVV10 single point, 54 runs: from 12 s (16 atoms, 2×2×2 k-mesh) to 35 s (24 atoms, 2×2×2 k-mesh) on 4 vCPUs (AMD EPYC), summing to 21 min.", "Our DFT code, r²SCAN DFPT permittivity and Born charges with their ground state (4 atoms, 108 k-points, 864-point k-mesh for the field's response in a reduced basis, 1,176-point k-mesh for the sum of the electric susceptibility): 4.0 min on 4 vCPUs (AMD EPYC).", "phono3py and FourPhonon, phonon Boltzmann transport with three-phonon scattering and randomly sampled four-phonon processes, after a fit of force constants to given forces (4 atoms, 3,969 three-phonon q-points): 3.3 min on 16 vCPUs (Intel Xeon).", "Together these used 6.2 vCPU-hours."]}}